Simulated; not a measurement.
{"formula": "SrCa2SnBr8", "space_group": "P2/m", "property": "Bader charges", "method": {"name": "r²SCAN+rVV10, with Bader's analysis of the density", "program": "our DFT code", "known_error": "In our tests on over 100 crystals, our DFT code's and VASP's mean charges of an element differed by 0.01 e in the median, and by about 0.3 e at most, in perchlorates, where our DFT code's match a calculation with all the electrons."}, "notes": ["Sites are numbered by element in the order of the structure's list, and are given only where an element's atoms differ by 0.05 e or more.", "A Bader charge is not an oxidation state: in a salt it's usually smaller, and in an alloy it also counts how the atoms share the space.", "Our own script averages the atoms' charges, and gives any maximum of the density on a bond between two like atoms of a non-metal or metalloid to those atoms.", "The values leave out spin–orbit coupling.", "The remaining notes are on the crystal's structure and ground state.", "The gap of a halide in r²SCAN+rVV10 is typically 25 to 35% too narrow, by our tests.", "With spin–orbit coupling a gap in r²SCAN+rVV10 is usually too narrow, so it needn't be nearer the real one than the gap without."], "structure": {"cell": {"a": 6.623, "b": 8.79, "c": 6.993, "beta": 89.93}, "sites": [["Sr", "1a", 0, 0, 0], ["Ca", "2l", 0.5, 0.252, 0.5], ["Sn", "1b", 0, 0.5, 0], ["Br", "2m", 0.2617, 0, 0.3558], ["Br", "2n", 0.2573, 0.5, 0.3515], ["Br", "4o", 0.2564, 0.2545, 0.8427]], "relaxed_in": "r²SCAN+rVV10", "starting_structure": "a calculated one from the Alexandria database"}, "values": {"mean_charges_e": {"Sr": 1.6, "Ca": 1.58, "Sn": 1.23, "Br": -0.75}, "charges_of_unlike_sites_e": {"Br1": -0.79, "Br2": -0.74, "Br3": -0.73}, "mean_basin_volumes_Å3": {"Sr": 19.4, "Ca": 14.0, "Sn": 23.4, "Br": 41.5}}, "ground_state": {"method": "r²SCAN+rVV10", "program": "our DFT code", "energy_above_hull_meV_per_atom": 35, "magnetic_order": "none"}, "run_times": {"this_property": ["Our DFT code, r²SCAN+rVV10 single point with Bader charges (12 atoms, 96 k-points): 10 s on 16 vCPUs (Intel Xeon)."]}}